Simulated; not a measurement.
{"series": "Wet etching of Ge(SiH₃)₂(OH)–GeH₃, with 3 further water molecules", "what_changes": "the etchant", "about": "These values are gathered from the members' own records, and the series may have further members that aren't given here. A pair of members is compared in the methods that have both. The methods disagree on it if two put it in opposite orders, each by more than any stated margin, and it's otherwise too close to tell if one is within that margin. Signs are counted likewise. A percentage is null where the mean size is within the margin. Agreement between methods doesn't show that they're right.", "quantities": [{"quantity": "the free-energy barrier at 25 °C, in kJ/mol, as the largest rise from the separate reactants, their complex or an intermediate", "methods_and_checks": ["Each cluster is a free molecule, whose name gives the bond that breaks after a dash, or as atoms 1 and 2 of its SMILES, and one step's rate isn't a film's etch rate. The functionals' values are def2-TZVPD single points by PySCF 2.15.1, in SMD water unless another continuum is named, on B3LYP-D4's structures, which a learned potential proposed, and with B3LYP-D4's vibrations. Any CCSD(T) is Psi4 1.11's DLPNO, with MP2's correction to the basis limit and ωB97M-V's solvation. The separate reactants are the cluster alone, and the etchant with its waters, each at 1 mol/L but for water, which is pure. Every method's barrier is along the path whose top is the lowest found by ωB97M-V, though it may start from a minimum beside that path, and every method's highest free energy is on that same path, which needn't be the lowest by the other methods. These calculations missed their check against measurements. ωB97M-V's barriers are 13 kJ/mol (17%) off on average for molecules in water, and order 49 of 53 clearly different pairs rightly, but its differences are about as far off as the measured ones are large. Against films' etch rates it's 27 kJ/mol (30%) off for Si, Ge and their compounds, and 44 (54%) too low for metals' oxides. It orders only 24 of 35 clear pairs of films rightly, and wrongly makes nitride faster than silica in dilute HF, and Ge slower than Si in H₂O₂.", {"for": ["OH⁻"], "about": "Water's own path also runs in such a bath, so a barrier above water's doesn't mean that this etchant slows the step."}, {"for": ["H₂O₂, as an oxidant", "HO₂⁻, as an oxidant", "peracetic acid, as an oxidant"], "about": "In our oxidations by peroxides, ωB97M-V is on average 14 kJ/mol (about 12% of the barrier) above CCSD(T) at 100 highest saddles whose O–O is over 1.7 Å, by up to 49, but on average level with it at 292 shorter ones. So a barrier with a long O–O is probably too high, and its choice between two mechanisms with unlike O–O lengths is unreliable."}, {"for": ["H₂O₂, as an oxidant", "HO₂⁻, as an oxidant", "peracetic acid, as an oxidant"], "about": "The products' complex is the lowest oxidised form that was found, which may lie further steps beyond the last saddle."}], "members": [{"member": "water", "note": "Associative. Its record lists a doubt.", "ωB97M-V": 145.2, "PBE0-D3(BJ)": 141.4, "r²SCAN-D4": 135.9, "LC-ωPBE-D3(BJ)": 158.8, "ωB97M-V in C-PCM": 152.9}, {"member": "OH⁻", "note": "Associative.", "ωB97M-V": 84.7, "PBE0-D3(BJ)": 83.3, "r²SCAN-D4": 69.2, "LC-ωPBE-D3(BJ)": 93.9, "ωB97M-V in C-PCM": 72.9}, {"member": "HF", "note": "Direct.", "ωB97M-V": 138.3, "PBE0-D3(BJ)": 139.1, "r²SCAN-D4": 131.8, "LC-ωPBE-D3(BJ)": 154.0, "ωB97M-V in C-PCM": 144.3}, {"member": "F⁻", "note": "Direct.", "ωB97M-V": 131.3, "PBE0-D3(BJ)": 130.8, "r²SCAN-D4": 119.8, "LC-ωPBE-D3(BJ)": 145.5, "ωB97M-V in C-PCM": 119.3}, {"member": "HF₂⁻", "note": "Direct. Its record lists a doubt.", "ωB97M-V": 135.6, "PBE0-D3(BJ)": 137.8, "r²SCAN-D4": 128.2, "LC-ωPBE-D3(BJ)": 157.1, "ωB97M-V in C-PCM": 133.3}, {"member": "H₂O₂, as an oxidant", "note": "Oxidation in one step. Its record lists a doubt.", "ωB97M-V": 149.0, "PBE0-D3(BJ)": 138.1, "LC-ωPBE-D3(BJ)": 169.3, "ωB97M-V in C-PCM": 147.2}, {"member": "HO₂⁻, as an oxidant", "note": "Oxidation in one step.", "ωB97M-V": 93.0, "PBE0-D3(BJ)": 81.5, "r²SCAN-D4": 48.2, "LC-ωPBE-D3(BJ)": 121.1, "ωB97M-V in C-PCM": 80.8}, {"member": "peracetic acid, as an oxidant", "note": "Oxidation in one step. Its record lists a doubt.", "ωB97M-V": 123.8, "PBE0-D3(BJ)": 111.0, "LC-ωPBE-D3(BJ)": 144.9, "ωB97M-V in C-PCM": 127.4}]}, {"quantity": "the path's highest free energy above the separate reactants at 25 °C, in kJ/mol", "methods_and_checks": ["Each cluster is a free molecule, whose name gives the bond that breaks after a dash, or as atoms 1 and 2 of its SMILES, and one step's rate isn't a film's etch rate. The functionals' values are def2-TZVPD single points by PySCF 2.15.1, in SMD water unless another continuum is named, on B3LYP-D4's structures, which a learned potential proposed, and with B3LYP-D4's vibrations. Any CCSD(T) is Psi4 1.11's DLPNO, with MP2's correction to the basis limit and ωB97M-V's solvation. The separate reactants are the cluster alone, and the etchant with its waters, each at 1 mol/L but for water, which is pure. Every method's barrier is along the path whose top is the lowest found by ωB97M-V, though it may start from a minimum beside that path, and every method's highest free energy is on that same path, which needn't be the lowest by the other methods. These calculations missed their check against measurements. ωB97M-V's barriers are 13 kJ/mol (17%) off on average for molecules in water, and order 49 of 53 clearly different pairs rightly, but its differences are about as far off as the measured ones are large. Against films' etch rates it's 27 kJ/mol (30%) off for Si, Ge and their compounds, and 44 (54%) too low for metals' oxides. It orders only 24 of 35 clear pairs of films rightly, and wrongly makes nitride faster than silica in dilute HF, and Ge slower than Si in H₂O₂.", {"for": ["OH⁻"], "about": "Water's own path also runs in such a bath, so a barrier above water's doesn't mean that this etchant slows the step."}, {"for": ["H₂O₂, as an oxidant", "HO₂⁻, as an oxidant", "peracetic acid, as an oxidant"], "about": "In our oxidations by peroxides, ωB97M-V is on average 14 kJ/mol (about 12% of the barrier) above CCSD(T) at 100 highest saddles whose O–O is over 1.7 Å, by up to 49, but on average level with it at 292 shorter ones. So a barrier with a long O–O is probably too high, and its choice between two mechanisms with unlike O–O lengths is unreliable."}, {"for": ["H₂O₂, as an oxidant", "HO₂⁻, as an oxidant", "peracetic acid, as an oxidant"], "about": "The products' complex is the lowest oxidised form that was found, which may lie further steps beyond the last saddle."}], "members": [{"member": "water", "ωB97M-V": 145.2, "PBE0-D3(BJ)": 141.4, "r²SCAN-D4": 135.9, "LC-ωPBE-D3(BJ)": 158.8, "ωB97M-V in C-PCM": 152.9}, {"member": "OH⁻", "ωB97M-V": 84.7, "PBE0-D3(BJ)": 83.3, "r²SCAN-D4": 69.2, "LC-ωPBE-D3(BJ)": 93.9, "ωB97M-V in C-PCM": 72.9}, {"member": "HF", "ωB97M-V": 138.3, "PBE0-D3(BJ)": 139.1, "r²SCAN-D4": 131.8, "LC-ωPBE-D3(BJ)": 154.0, "ωB97M-V in C-PCM": 144.3}, {"member": "F⁻", "ωB97M-V": 131.3, "PBE0-D3(BJ)": 130.8, "r²SCAN-D4": 119.8, "LC-ωPBE-D3(BJ)": 145.5, "ωB97M-V in C-PCM": 119.3}, {"member": "HF₂⁻", "ωB97M-V": 135.6, "PBE0-D3(BJ)": 137.8, "r²SCAN-D4": 128.2, "LC-ωPBE-D3(BJ)": 157.1, "ωB97M-V in C-PCM": 133.3}, {"member": "H₂O₂, as an oxidant", "ωB97M-V": 149.0, "PBE0-D3(BJ)": 138.1, "LC-ωPBE-D3(BJ)": 169.3, "ωB97M-V in C-PCM": 147.2}, {"member": "HO₂⁻, as an oxidant", "ωB97M-V": 93.0, "PBE0-D3(BJ)": 81.5, "r²SCAN-D4": 48.2, "LC-ωPBE-D3(BJ)": 121.1, "ωB97M-V in C-PCM": 80.8}, {"member": "peracetic acid, as an oxidant", "ωB97M-V": 123.8, "PBE0-D3(BJ)": 111.0, "LC-ωPBE-D3(BJ)": 144.9, "ωB97M-V in C-PCM": 127.4}]}, {"quantity": "the free energy of the whole reaction with the neutral reagent, between separate molecules with no explicit water at 25 °C, in kJ/mol", "methods_and_checks": ["Each cluster is a free molecule, whose name gives the bond that breaks after a dash, or as atoms 1 and 2 of its SMILES, and one step's rate isn't a film's etch rate. The functionals' values are def2-TZVPD single points by PySCF 2.15.1, in SMD water unless another continuum is named, on B3LYP-D4's structures, which a learned potential proposed, and with B3LYP-D4's vibrations. Any CCSD(T) is Psi4 1.11's DLPNO, with MP2's correction to the basis limit and ωB97M-V's solvation. The separate reactants are the cluster alone, and the etchant with its waters, each at 1 mol/L but for water, which is pure.", "Against eight measured equilibria, ωB97M-V's net reactions are 28 kJ/mol (109%) too favourable for the four in which HF replaces a borate's OH, and 6 (47%) off on average for the rest.", {"for": ["HF"], "about": "Against the NBS tables (Wagman et al., J. Phys. Chem. Ref. Data 11, Suppl. 2, 1982), ωB97M-V in SMD hydrates a lone HF 14 kJ/mol (43%) too weakly, and a water 4 kJ/mol (16%) too strongly, which by itself makes the side with HF too high."}], "members": [{"member": "water", "ωB97M-V": -8.3, "PBE0-D3(BJ)": 5.2, "r²SCAN-D4": -6.6, "LC-ωPBE-D3(BJ)": -2.9, "CCSD(T)": -1.5, "ωB97M-V in C-PCM": -11.4}, {"member": "HF", "ωB97M-V": -40.1, "PBE0-D3(BJ)": -23.9, "r²SCAN-D4": -39.2, "LC-ωPBE-D3(BJ)": -33.3, "CCSD(T)": -28.7, "ωB97M-V in C-PCM": -41.6}, {"member": "H₂O₂, as an oxidant", "ωB97M-V": -360.2, "PBE0-D3(BJ)": -342.3, "r²SCAN-D4": -353.4, "LC-ωPBE-D3(BJ)": -357.5, "CCSD(T)": -365.7, "ωB97M-V in C-PCM": -357.8}, {"member": "peracetic acid, as an oxidant", "ωB97M-V": -363.6, "PBE0-D3(BJ)": -343.3, "r²SCAN-D4": -347.2, "LC-ωPBE-D3(BJ)": -361.9, "CCSD(T)": -366.3, "ωB97M-V in C-PCM": -359.2}], "agreement": {"margin": 4.0, "all methods": {"on_each_member's_sign": {"agree": 3, "disagree": 1}, "on_each_pair's_order": {"agree": 5, "disagree": 1}}, "PBE0-D3(BJ) against ωB97M-V": {"on_each_member's_sign": {"agree": 3, "disagree": 1}, "on_each_pair's_order": {"agree": 5, "disagree": 0, "too_close_to_tell": 1}, "mean_difference": 17.0, "mean_absolute_difference_as_percent_of_the_mean_size": 8.8, "mean_absolute_difference_in_changes_between_members_as_percent_of_their_mean_size": 1.6}, "r²SCAN-D4 against ωB97M-V": {"on_each_member's_sign": {"agree": 4, "disagree": 0}, "on_each_pair's_order": {"agree": 5, "disagree": 0, "too_close_to_tell": 1}, "mean_difference": 6.45, "mean_absolute_difference_as_percent_of_the_mean_size": 3.3, "mean_absolute_difference_in_changes_between_members_as_percent_of_their_mean_size": 3.7}, "LC-ωPBE-D3(BJ) against ωB97M-V": {"on_each_member's_sign": {"agree": 3, "disagree": 0, "too_close_to_tell": 1}, "on_each_pair's_order": {"agree": 5, "disagree": 0, "too_close_to_tell": 1}, "mean_difference": 4.15, "mean_absolute_difference_as_percent_of_the_mean_size": 2.1, "mean_absolute_difference_in_changes_between_members_as_percent_of_their_mean_size": 1.3}, "CCSD(T) against ωB97M-V": {"on_each_member's_sign": {"agree": 3, "disagree": 0, "too_close_to_tell": 1}, "on_each_pair's_order": {"agree": 5, "disagree": 0, "too_close_to_tell": 1}, "mean_difference": 2.5, "mean_absolute_difference_as_percent_of_the_mean_size": 3.4, "mean_absolute_difference_in_changes_between_members_as_percent_of_their_mean_size": 4.3}, "ωB97M-V in C-PCM against ωB97M-V": {"on_each_member's_sign": {"agree": 4, "disagree": 0}, "on_each_pair's_order": {"agree": 5, "disagree": 0, "too_close_to_tell": 1}, "mean_difference": 0.55, "mean_absolute_difference_as_percent_of_the_mean_size": 1.5, "mean_absolute_difference_in_changes_between_members_as_percent_of_their_mean_size": 1.9}}}]}